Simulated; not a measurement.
{"step": "MoH2(EtCp)2* → MoH2(cyclo[C(CHCH3)CHCHCHCH])(EtCp)* + H*", "covered_by": "O*, 16 in the cell, or 9.1 a nm²", "abbreviations": {"EtCp": "ethylcyclopentadienyl, C7H9"}, "face": "Mo(110)", "about": "Part of a network of reactions for the thermal atomic layer deposition of Mo on itself. The slab was cut from the crystal at rev-vdW-DF2's lattice (a = 3.149 Å), and is 6.7 Å thick, with its lowest 50% of atoms held. In rev-vdW-DF2's tests of this slab with Cl, CO and an adatom, a finer k-mesh than the energies' moved an energy of adsorption by up to 0.03 eV (1.5%), a wider cell (where the site was the same) by 0.02 eV (0.8%), and more held layers by 0.02 eV (0.9%), where the percentages are of those energies' mean size. ", "method": "Plane-wave PAW DFT in our DFT code. rev-vdW-DF2 made the structures and vibrations, from starts that learned potentials proposed, and r²SCAN+rVV10, optB88-vdW and RPBE are single points on those structures. optB88-vdW is close kin to rev-vdW-DF2, so their agreement shows little. RPBE has no dispersion, so it binds large fragments too weakly, to the slab and to each other. A star marks what is adsorbed. Energies are electronic, with no zero-point energy unless they say so. PET-MAD ran with D3 dispersion. The slab is Mo100, with its lowest 50 atoms held, in a cell of 1.75 nm² by 25 Å, with a dipole correction. Its k-mesh is 2×2 shifted for structures and 3×3 for energies, which are extrapolated from a Gaussian smearing of 0.2 eV. Each energy had a search for lower electronic states. rev-vdW-DF2's also tested for a magnet, and the other methods have spin only where it found one. In a bond or a structure the slab's atoms are marked (s) and the layer's (l), and z is from the slab's highest atom under the layer alone. Atoms count as bonded within 1.22 times the sum of their covalent radii plus 0.1 Å, and hollows of different stacking aren't told apart. Wavenumbers are with the slab held still, so by the reduced mass the stretch of a bond to one of its atoms is too low, by up to about half where that atom is much the lighter. The layer is held still too, so the stretch of a heavy atom's bond to one of its light atoms can be several times too low. The layer's copies are spectators, and whatever the equation names is added to them. Every structure has that same count, which stay whole on the slab but are arranged anew, and its energy is taken against the layer alone, as its own search arranged it, which needn't be the lowest way. What is added can squeeze the spectators into the rest of a small cell, which can cost more than on a wide face at this coverage. Only a metal atom that is added, bare or in a complex, may bond to spectators, and not if one of its ligands is their like. Any other bond to one counts as another species, and so as another step. Whether such a layer would form, or last at a process's temperature, isn't tested here. Each reactant and product is at its lowest found, in a cell of its own with the whole layer. But MoH2(EtCp)2* was sought by landing the free molecule, so a lower form may lie behind a barrier. A path may pass through such a form, and the values still count from the given one.", "the_layer_alone_in_rev-vdW-DF2": {"copies_by_their_bonds": {"O to 3 Mo": 15, "O to 4 Mo": 1}}, "search": "The learned potential PET-MAD began 18 scans and 40 guesses with the bonds half made, tried tops in 112 further arrangements of the spectators, and refined the lowest. DFT tried 3 of its lowest paths, and a lower one may exist. Moves between sites, of the spectators too, are taken to be faster than the step.", "known_errors": ["Against 15 barriers of small molecules on Ru, Rh, Ir and NiAl, derived from measurements (three are those of functionals that match molecular beams, one of them RPBE), the mean absolute error was 0.41 eV (46% of the mean size) in rev-vdW-DF2, 0.50 (55%) in r²SCAN+rVV10, 0.35 (39%) in optB88-vdW and 0.16 (18%) in RPBE. On average rev-vdW-DF2 put the 7 from the gas 0.56 eV (77%) too low, the 5 splittings on the surface 0.29 eV (31%) too low and the 3 recombinations 0.28 eV (22%) too high. In rev-vdW-DF2, 29 differences between them of over 0.2 eV (0.87 on average) were 58% off, and 86% had the right sign. So rev-vdW-DF2 missed our pass mark (0.2 eV and 25%, with differences under 50% off and 85% right in sign). RPBE met it. Trends between faces are barely tested. No measured case had a halogen, a precursor or a large ligand, or was on Mo or a silicide.", "In all 26 whole reactions that were checked against tabulated enthalpies (of metal halides, carbonyls and RuO₄), all four methods put the way from the gaseous precursor to the film too far uphill, by a mean 1.6 to 1.9 eV a molecule (47% to 57% of the mean size). Their spread doesn't show this error, and how it's shared among the steps is unknown.", "That check is of clean faces. Among spectators only two values were checked, water's binding among O on Ru and CO's barrier to burning among O on Rh (with 0.44 of a layer, against the measured 0.5), and the mean absolute error was 0.18 eV (20% of the mean size) in rev-vdW-DF2, 0.33 (37%) in r²SCAN+rVV10, 0.18 (21%) in optB88-vdW and 0.27 (30%) in RPBE. These are too few for a pass.", "A lower arrangement may exist. A fragment that is no step's reactant has seldom had such a start.", "Of 161 random states and tops on covered faces, a search twice as long from another seed found one lower by over 0.1 eV for 29 (18%), by 1.12 eV at most, and only a higher one for 25. It found one for 1 of the 2 that had none.", "In 14 random cases with no spin in the narrower cells, VASP's r²SCAN+rVV10 gave the saddles' heights over their two ends within 0.008 eV of this program's on average (1.0% of their mean size), and 0.04 eV at worst."], "outcome": "The top is a saddle that was converged on DFT's forces, with a negative curvature along its mode. DFT relaxations from its two sides gave the structures before and after it. Those could stop at 0.05 eV/Å, so either may be a shelf and no true minimum.", "top_above_the_reactants_eV": {"covered": {"rev-vdW-DF2": 0.38, "r²SCAN+rVV10": 0.35, "optB88-vdW": 0.41, "RPBE": 0.65, "range": "0.30 eV, 67% of their mean size (0.06 eV without RPBE)"}, "clean": {"rev-vdW-DF2": 0.3, "r²SCAN+rVV10": 0.3, "optB88-vdW": 0.35, "RPBE": 0.48}}, "top_above_the_free_molecule_eV": {"covered": {"rev-vdW-DF2": -3.17, "r²SCAN+rVV10": -3.6, "optB88-vdW": -2.97, "RPBE": 0.11, "range": "3.71 eV, 151% of their mean size (0.63 eV without RPBE)", "signs": "differ, but only by RPBE's"}, "clean": {"rev-vdW-DF2": -4.47, "r²SCAN+rVV10": -4.93, "optB88-vdW": -4.24, "RPBE": -1.7}}, "rise_of_the_top_from_the_clean_face_eV": {"rev-vdW-DF2": 1.29, "r²SCAN+rVV10": 1.32, "optB88-vdW": 1.27, "RPBE": 1.8, "range": "0.53 eV, 37% of their mean size (0.05 eV without RPBE)", "signs": "agree"}, "entrance": "PET-MAD pressed the molecule through the layer onto the slab and lifted it off in several ways, and DFT relaxed only the highest point of the lowest one or two, with the height of its centre held and springs that keep its bonds from stretching far, which can raise it. A point whose layer then moved by over 0.8 Å is passed over, so the easiest way in may be lower. It lay 3.0 Å from the slab, and at -0.75 eV against the free molecule in rev-vdW-DF2. So no clear barrier over the gas was seen, but the potential may hide one further in. In rev-vdW-DF2 it takes 0.8 eV/Å to hold it there, so it's on a steep slope, and the top lies elsewhere. The layer moved by up to 0.5 Å in that relaxation, so a point further in may lie higher.", "rates": {"about": "By transition-state theory, at kT/h over the highest in free energy of the top and the two sides, with no tunnelling, diffusion or count of equivalent paths. Where two fragments meet, a constant is per site, and is to be multiplied by both coverages. The adsorbate's atoms vibrate harmonically on a rigid slab, with imaginary modes and those under 50 cm⁻¹ raised to that, which understates the entropy of what is loosely bound. They leave out the layer's own vibrations and the entropy of its arrangements. The products apart have no energy here, so no rise to them is counted.", "°C": [200, 300, 400], "forward": {"rev-vdW-DF2_zero_point_change_to_the_top_eV": -0.08, "rev-vdW-DF2_prefactor_over_the_top_at_300_°C_per_s": "8.8e+11", "log10_rate_constant_per_s": {"rev-vdW-DF2": [8.7, 9.3, 9.7], "r²SCAN+rVV10": [9.0, 9.6, 9.9], "optB88-vdW": [8.4, 9.0, 9.4], "RPBE": [5.8, 6.9, 7.6], "range": [3.2, 2.7, 2.3], "range_without_RPBE": [0.6, 0.6, 0.5]}}, "from_the_gas": {"about": "Of an ideal gas that is trapped at every collision, and then either leaves or takes this step, on 15 sites a nm². It assumes a free way to where the path begins, which may be a ready hole in the layer, so the real chance may be orders of magnitude lower.", "collisions_per_site_and_s_at_10_Pa": [4800.0, 4400.0, 4000.0], "log10_chance_per_collision_if_the_way_in_is_free": {"rev-vdW-DF2": [0.0, 0.0, 0.0], "r²SCAN+rVV10": [0.0, 0.0, 0.0], "optB88-vdW": [0.0, 0.0, 0.0], "RPBE": [-6.0, -6.1, -6.1], "range": [6.0, 6.1, 6.1], "range_without_RPBE": [0.0, 0.0, 0.0]}}}, "in_rev-vdW-DF2": {"apart": {"MoH2(EtCp)2*": "Mo to 4 Mo; C to 1 Mo (×2); C to 2 Mo (×2); C to 3 Mo; H to 2 Mo; H to 1 Mo", "H*": "H to 3 Mo"}, "along_the_path": {"before": {"eV_against_the_top_on_the_structures_mesh": -0.38, "parting_C6–H8_Å": 1.1, "bonded": "Mo to 4 Mo; C to 1 Mo (×2); C to 2 Mo (×3); H to 1 Mo; H to 2 Mo"}, "top": {"eV_against_the_top_on_the_structures_mesh": 0.0, "parting_C6–H8_Å": 1.55, "bonded": "Mo to 4 Mo; C to 1 Mo (×3); H to 2 Mo (×2); C to 2 Mo (×3); H to 1 Mo"}, "after": {"eV_against_the_top_on_the_structures_mesh": -0.23, "parting_C6–H8_Å": 2.24, "bonded": "Mo to 4 Mo; H to 3 Mo; C to 1 Mo (×2); C to 2 Mo (×3); H to 1 Mo; H to 2 Mo"}}, "at_the_top": {"bonds_to_the_slab_Å": {"Mo1–Mo(s)": [2.62, 2.75, 2.87, 3.45], "C6–Mo(s)": [2.61], "H8–Mo(s)": [1.94, 1.95], "C9–Mo(s)": [2.45], "C10–Mo(s)": [2.36, 2.54], "C12–Mo(s)": [2.33, 2.51], "C14–Mo(s)": [2.44, 2.45], "C16–Mo(s)": [2.3], "H34–Mo(s)": [1.93], "H35–Mo(s)": [1.94, 2.07]}, "own_bonds_Å": {"C2–C6": 1.51, "C6–C9": 1.42, "C9–C10": 1.46, "Mo1–C12": 2.39, "C10–C12": 1.5, "Mo1–H13": 1.94, "C12–H13": 1.15, "C12–C14": 1.5, "C9–C16": 1.44, "C14–C16": 1.45, "C18–C22": 1.53, "Mo1–C25": 2.41, "C22–C25": 1.5, "Mo1–C26": 2.33, "C25–C26": 1.44, "Mo1–C28": 2.3, "C26–C28": 1.43, "Mo1–C30": 2.33, "C28–C30": 1.43, "Mo1–C32": 2.4, "C25–C32": 1.42, "C30–C32": 1.43, "Mo1–H34": 1.79, "Mo1–H35": 1.91}, "bader_charge_e": -1.05, "bader_charges_e": {"Mo1": 0.88, "C2": 0.03, "C6": -0.08, "C9": -0.11, "C10": -0.24, "C12": -0.38, "C14": -0.26, "C16": -0.19, "C18": 0.03, "C22": 0.06, "C25": -0.1, "C26": -0.15, "C28": -0.13, "C30": -0.13, "C32": -0.12}, "work_function_eV": {"the_layer_alone": 5.62, "with_it": 4.51}, "wavenumbers_cm-1": "763i 26 44 64 80 103 115 121 147 157 174 193 206 214 218 229 253 264 283 318 329 342 361 404 448 462 549 559 579 590 608 643 645 733 752 764 771 804 809 812 831 844 864 874 889 891 904 906 914 957 967 990 1008 1009 1026 1028 1039 1046 1056 1061 1081 1120 1127 1188 1192 1200 1203 1212 1238 1255 1257 1265 1300 1318 1341 1354 1356 1368 1368 1387 1424 1432 1434 1446 1448 1462 1474 1515 2415 2933 2943 2949 2982 2997 3016 3025 3032 3054 3068 3073 3101 3113 3127 3139 3154", "to_the_nearest_spectators_Å": ["H11–O(l) 2.24", "H23–O(l) 2.33", "H8–O(l) 2.52"], "structure_Å": "Mo1 0.00 0.00 1.97; C2 7.04 -0.14 3.27; H3 7.98 -0.70 3.21; H4 6.76 -0.03 4.33; H5 7.24 0.87 2.87; C6 5.94 -0.86 2.54; H7 5.87 -1.93 2.75; H8 6.63 -0.71 1.16; C9 4.71 -0.21 2.24; C10 3.46 -0.90 1.97; H11 3.26 -1.85 2.47; C12 2.38 0.15 1.90; H13 1.73 0.02 2.84; C14 3.11 1.47 1.86; H15 2.64 2.38 2.24; C16 4.52 1.22 2.10; H17 5.18 1.97 2.53; C18 -1.94 3.55 4.44; H19 -2.76 3.47 3.71; H20 -2.27 3.12 5.39; H21 -1.73 4.62 4.58; C22 -0.68 2.84 3.91; H23 -0.40 3.31 2.96; H24 0.17 3.01 4.60; C25 -0.88 1.37 3.75; C26 -1.95 0.73 3.01; H27 -2.78 1.25 2.54; C28 -1.84 -0.69 3.18; H29 -2.53 -1.44 2.81; C30 -0.68 -0.94 3.99; H31 -0.32 -1.91 4.30; C32 -0.12 0.32 4.34; H33 0.76 0.48 4.96; H34 0.18 -1.75 1.64; H35 0.28 1.72 1.18; Mo(s) -0.33 -1.45 -0.19; Mo(s) -1.12 1.17 -0.25; Mo(s) 2.40 -1.41 -0.07; Mo(s) 1.65 1.17 -0.07; Mo(s) 5.12 -1.36 0.11; Mo(s) 7.87 -1.43 -0.13; Mo(s) 4.42 1.24 -0.20; O(l) 2.00 -3.09 1.10; O(l) -0.44 4.61 1.02; O(l) 7.56 -3.04 1.09"}}, "doubts": ["Some of these results are doubtful; see the notes after them."], "notes_on_the_results": {"doubts": ["MoH2(EtCp)2* has a ring that lies on the surface, and holds its Mo by only one carbon, so it's well on the way to splitting.", "MoH2(EtCp)2* on the clean face has a ring that lies on the slab, and holds its Mo by only one carbon, so it's well on the way to splitting.", "On PET-MAD 36 of 112 starts of MoH2(EtCp)2* on the clean face broke up, so it may split as it lands. Its state is only the lowest that stayed whole."]}, "run_times": ["a search for a fragment's layers with the learned potential PET-MAD (137 atoms): 3,365 s on 16 vCPUs (AMD EPYC).", "anneals by molecular dynamics, and relaxations with a learned potential, and not DFT (116 atoms): 121 s on one shared H100.", "relaxations with a learned potential, and not DFT (116 atoms): 2 s on one shared H100.", "rev-vdW-DF2 relaxation of a slab in our DFT code, 4 runs (116 atoms): 97 to 156 s each on 16 vCPUs (AMD EPYC).", "rev-vdW-DF2 single point on a slab in our DFT code, with a search for lower electronic states, 3 runs (116 atoms): 46 to 705 s each on 16 vCPUs (AMD EPYC).", "a search for a fragment's poses with the learned potential PET-MAD (135 atoms): 2,221 s on 16 vCPUs (Intel Xeon).", "a search for a step's saddles with the learned potential PET-MAD, 2 runs (135 to 151 atoms): 1,198 to 4,085 s each on 16 vCPUs (Intel Xeon).", "a search for a fragment's poses among spectators with the learned potential PET-MAD (151 atoms): 2,558 s on 16 vCPUs (Intel Xeon).", "rev-vdW-DF2 search for a saddle and its ends in our DFT code, with the learned potential PET-MAD choosing the steps (151 atoms): 2,737 s on 16 vCPUs (AMD EPYC).", "r²SCAN+rVV10 single point on a slab in our DFT code, with a search for lower electronic states, 2 runs (116 to 151 atoms): 399 to 1,142 s each on 16 vCPUs (AMD EPYC, Intel Xeon).", "optB88-vdW single point on a slab in our DFT code, with a search for lower electronic states, 2 runs (116 to 151 atoms): 96 to 171 s each on 16 vCPUs (AMD EPYC).", "RPBE single point on a slab in our DFT code, with a search for lower electronic states, 2 runs (116 to 151 atoms): 96 to 278 s each on 16 vCPUs (AMD EPYC, Intel Xeon).", "a run of our DFT code that needed more memory (151 atoms): 474 s on 16 vCPUs (Intel Xeon).", "rev-vdW-DF2 single point on a slab in our DFT code, with a search for lower electronic states (151 atoms): 711 s on 32 vCPUs (Intel Xeon).", "rev-vdW-DF2 force constants of an adsorbate by finite differences in our DFT code, 6 runs (151 atoms): 2,026 to 3,120 s each on 16 vCPUs (AMD EPYC, Intel Xeon)."]}